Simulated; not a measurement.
{"formula": "YAuZn2", "space_group": "Cmcm", "property": "optical response and colour of a metal", "method": {"name": "r²SCAN", "program": "dft", "known_error": "In our tests on 21 metals, its reflectance near 633 nm missed the measured one by 4 percentage points in the median, but by 19 to 28 in copper, TiN and AuAl₂, and in an earlier test by 38 in VN."}, "notes": ["The spectrum is that of independent particles, without local fields or spin–orbit coupling. The free electrons' damping isn't calculated, but taken as 0.1 eV. The transitions between bands are smeared by 0.1 eV, and their lifetimes, which would smooth peaks and dips, are left out.", "A reflectance is a flat surface's at normal incidence, and the colour is that of its mirror reflection in daylight. They and ε are means over polarisations. The film is free-standing and has that mean ε, and the sunlight is AM1.5G. The sphere is far smaller than the wavelength, and a value for a range is a mean over photon energy. The dip is the lowest clear local minimum from 390 to 750 nm, and its place is only rough.", "r²SCAN puts the filled d bands of Au too high, so any transitions from them begin too low, in a true metal by some tenths of an eV.", "The lowest plasmon is taken as the first energy at which ε₁ rises through zero with an ε₂ under 2, or under 5 if that zero is sharp. The strongest peak of energy loss can lie far higher. Over 8 eV ε₁ often grazes zero, so the plasmon can be many eV wide, and another zero could have counted. Its energy hasn't been tested against measurement."], "structure": {"cell": {"a": 4.484, "b": 9.925, "c": 6.748}, "sites": [["Y", "4c", 0, 0.09, 0.25], ["Au", "4c", 0, 0.7934, 0.25], ["Zn", "8f", 0, 0.3782, 0.0602]], "relaxed_in": "r²SCAN", "starting_structure": "a calculated one from the Alexandria database"}, "values": {"unscreened_plasma_energy_of_free_electrons_eV": 4.8, "least_unscreened_plasma_energy_over_polarisations_eV": 4.38, "polarisation_of_plasmon_and_onset": "along c", "lowest_plasmon_eV": 11.69, "interband_onset_eV": null, "reflectance_percent": {"450 nm": 53, "550 nm": 48, "633 nm": 56, "650 nm": 57}, "permittivity_at_633_nm": {"ε1": -4.6, "ε2": 15}, "dip_in_reflectance": {"wavelength_nm": 530, "reflectance_percent": 47}, "interband_ε2": {"0.5 eV": 67, "0.75 eV": 37, "1 eV": 30, "1.25 eV": 25, "1.5 eV": 19, "2 eV": 14, "3 eV": 12, "5 eV": 7.1}, "plasmonic_quality_−ε1/ε2_at_633_nm": 0.31, "colour_CIELAB": {"L*": 76, "a*": 6, "b*": -2, "C*": 6}, "sunlight_absorbed_by_an_opaque_piece_percent": 38, "daylight_through_a_10_nm_film_percent": 31, "width_of_hyperbolic_range_eV": 0.0, "absorption_of_a_small_sphere_in_water_um2_per_um3": {"400 to 700 nm": 18, "700 to 1350 nm": 5.9}, "mean_interband_ε2_from_800_to_2500_nm": 33}, "ground_state": {"method": "r²SCAN", "program": "dft", "energy_above_hull_meV_per_atom": 13, "magnetic_order": "none"}, "notes_on_the_results": {"notes": ["The free electrons' plasma energy is 4.80 eV (4.7 along a, 4.4 along b and 5.3 along c). The plasmon is given for light polarised along c, where the crystal conducts best. That polarisation's ε₁ first rises through zero at 2.21 eV, but with an ε₂ of 11 that is too damped to count as a plasmon. The lowest zero that is sharp, or has little loss, is the plasmon at 11.69 eV.", "Up to 8 eV, the mean ε₂ of the transitions between bands has a local peak of 8.4 at 5.4 eV. For light polarised along c, the ε₂ of the transitions between bands is already over 1 at 0.3 eV, the lowest energy that is looked at, so no onset is given. A clear window, in which it stays under 1 just above the plasmon, is looked for only where the plasmon lies under 5 eV.", "At 633 nm, depending on the polarisation, it reflects 57% along a, 57% along b and 53% along c, a contrast of 4 points.", "Between 0.5 and 5 eV, a small sphere of it in water absorbs with its most prominent peak at 4.33 eV, where its cross-section for each volume is 87 μm² per μm³ and ε is −2.6 + 3.9i for the polarisation that absorbs most. The sphere's plasmon needs ε₁ near −3.5 and a small ε₂.", "From 4.56 eV to 5.29 eV, ε₁ is negative for one polarisation and positive for another, and that is the widest of several such stretches. But to count as hyperbolic it has to be larger in size than ε₂ in both, and no such range is 0.05 eV wide. Within that stretch it comes nearest at 4.72 eV, where ε is −1.8 + 8.0i along a, 0.29 + 3.9i along b and 1.2 + 5.2i along c."]}, "run_times": {"this_property": ["r²SCAN single point with independent-particle optics (8 atoms, 480 k-points, 240-point k-mesh for the optics, 111 bands, k·p interpolation between the k-points): 1.9 min on 4 vCPUs (AMD EPYC)."]}}